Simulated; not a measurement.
{"formula": "AgAu3Sn2", "space_group": "Cmcm", "property": "relaxed structure and formation energy", "method": {"name": "r²SCAN", "program": "dft", "known_error": "On alloys and other crystals with few anions or none in our tests, it missed measured formation enthalpies by 0.05 eV per atom and volumes by 1.5% on average. Its competing phases and elements may have used any of our builds. Put on one zero, their energies agreed within 0.13 meV per atom in nine of ten, but about one magnetic run in fifty ended in another state."}, "notes": ["A learned potential took the relaxation's first steps, and DFT finished it. No distortion of lower symmetry was looked for, except any that an order of spins or orbitals brings, so the crystal may be unstable against one.", "The values with spin–orbit coupling rest on a further run, with no atom moved. All the others leave it out.", "The hull is built from a list of measured and predicted phases of these elements, in the same method. Most of those were relaxed by a learned potential and then loosely by DFT, which in a few left the potential's cell as it was.", "In our tests the cohesive energies of 22 transition metals missed by 0.4 eV per atom on average, and a compound carries its elements' errors in proportion.", "The states at the Fermi level are averaged over about 0.1 eV.", "A label such as Au1 counts that element's sites, in the structure's order.", "The formation energy is relative to fcc Ag, fcc Au and grey Sn.", "Our list of phases has no other structure of this formula, so none was compared.", "r²SCAN puts grey tin, the reference for Sn, about 0.1 eV per atom too far below white tin, the metal (against the real difference in Mehl et al., arXiv:2010.07168). So a metal's formation energy can be about 0.1 eV too high for each Sn atom, as our fit to measured intermetallics also finds, with a wide scatter. That changes its energy above the hull only where elemental Sn is a competing phase."], "values": {"formation_energy_eV_per_atom": -0.062, "energy_above_hull_meV_per_atom": 51, "cohesive_energy_eV_per_atom": 3.34, "band_gap_eV": 0.0, "states_at_fermi_level_per_eV_per_atom": 0.34, "unenhanced_sommerfeld_coefficient_mJ_per_K2_per_mol_of_atoms": 0.8, "density_g_per_cm3": 11.77, "volume_Å3_per_atom": 22.02, "magnetic_order": "none", "formation_energy_with_spin_orbit_eV_per_atom": -0.069, "band_gap_with_spin_orbit_eV": 0.0, "states_at_fermi_level_with_spin_orbit_per_eV_per_atom": 0.33, "dimensions_of_bonding": 3, "is_polar": false, "nearest_neighbours_Å": {"Au–Sn": 2.79, "Ag–Au": 2.84}, "neighbours": {"Ag": "6 Au (4 at 2.84 and 2 at 2.92 Å) and 2 Ag at 3.50 Å", "Au1": "4 Sn at 2.80 Å, 2 Au at 2.81 Å and 2 Ag at 2.92 Å", "Au2": "4 Sn (2 at 2.79 and 2 at 2.85 Å), 2 Au at 2.81 Å and 2 Ag at 2.84 Å", "Sn": "6 Au (2 at 2.79, 2 at 2.80 and 2 at 2.85 Å)"}, "shortest_distances_of_other_pairs_Å": {"Sn–Sn": 3.69, "Ag–Sn": 3.77}, "lowest_mixture_of_other_formulas": [{"formula": "AuSn", "space_group": "P6_3/mmc", "share_of_atoms": 0.667, "formation_energy_eV_per_atom": -0.13, "structure_is_from": "the Materials Project"}, {"formula": "AgAu", "space_group": "P4/mmm", "share_of_atoms": 0.333, "formation_energy_eV_per_atom": -0.079, "structure_is_by_analogy": true}], "energy_above_that_mixture_meV_per_atom": 51}, "structure": {"cell": {"a": 13.037, "b": 7.216, "c": 5.617}, "sites": [["Ag", "4c", 0, 0.3552, 0.25], ["Au", "4a", 0, 0, 0], ["Au", "8e", 0.3286, 0, 0], ["Sn", "8g", 0.1618, 0.8342, 0.25]], "relaxed_in": "r²SCAN", "before_relaxation": {"source": "a calculated one from the Alexandria database", "space_group": "Cmcm", "cell": {"a": 13.137, "b": 7.275, "c": 5.716}, "sites": [["Ag", "4c", 0, 0.3532, 0.25], ["Au", "4a", 0, 0, 0], ["Au", "8e", 0.3298, 0, 0], ["Sn", "8g", 0.1629, 0.8349, 0.25]]}}, "notes_on_the_results": {"notes": ["No lower state came from starting with parallel spins."]}, "run_times": {"relaxation_and_ground_state": ["The learned potential PET-MAD, first guess at the structure, which DFT may not use (12 atoms): 35 s on 4 vCPUs (AMD EPYC).", "r²SCAN single point, 4 runs (12 atoms): from 24 s (32 k-points, spin-polarised) to 47 s (120 k-points, spin-polarised, light settings) on 4 vCPUs (Intel Xeon), summing to 2.2 min.", "r²SCAN single point (12 atoms, 360 k-points): 18 s on 16 vCPUs (Intel Xeon).", "r²SCAN relaxation, 2 runs (12 atoms): 9 s (175 k-points, 5 steps) and 21 s (360 k-points, 4 steps) on 16 vCPUs.", "r²SCAN single point with band energies (12 atoms, 160 k-points, bands at 166 k-points): 25 s on 16 vCPUs (Intel Xeon).", "r²SCAN single point with density of states (12 atoms, 80 k-points, 640-point k-mesh for the density of states): 13 s on 16 vCPUs (AMD EPYC).", "r²SCAN+SOC single point with density of states (12 atoms, 80 k-points, 640-point k-mesh for the density of states): 27 s on 16 vCPUs (AMD EPYC).", "Together these used 41 vCPU-minutes."]}}